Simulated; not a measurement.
{"formula": "Cs2Rb3InBr6", "space_group": "C2/m", "property": "effective masses", "method": {"name": "r²SCAN+rVV10 without spin–orbit coupling or phonons, as the bare bands' conductivity masses, averaged over each edge's carriers at 300 K", "program": "The DFT code and BoltzTraP2 26.3.1", "known_error": "We have no test on bands as narrow as its holes', whose masses depend strongly on the functional, and whose real carriers often hop as small polarons, while in our tests the electrons' masses of 12 semiconductors were 8% off HSE06's."}, "notes": ["A carrier's mass is the harmonic mean over directions.", "The distance to the next band is the least at one k-point, among the states within 0.1 eV of the edge.", "Spin–orbit coupling on its heavy atoms can change the masses markedly.", "Coordinates of k are in the reciprocal axes of the conventional cell.", "The remaining notes are on the crystal's structure and ground state.", "The gap of a halide in r²SCAN+rVV10 is typically 25 to 35% too narrow, by our tests."], "structure": {"cell": {"a": 21.387, "b": 4.889, "c": 9.83, "beta": 103.87}, "sites": [["Cs", "4i", 0.3355, 0, 0.1704], ["Rb", "2a", 0, 0, 0], ["Rb", "4i", 0.332, 0, 0.6643], ["In", "2c", 0, 0, 0.5], ["Br", "4i", 0.1633, 0, 0.093], ["Br", "4i", 0.1628, 0, 0.5693], ["Br", "4i", 0.4949, 0, 0.7395]], "relaxed_in": "r²SCAN+rVV10", "starting_structure": "a calculated one from the Alexandria database"}, "values": {"electron_mass_mₑ": 0.78, "electron_masses_by_direction_mₑ": {"along b": 0.42, "along c": 0.76, "normal to the bc plane": 6.0}, "electron_density_of_states_mass_mₑ": 1.0, "effective_density_of_conduction_states_at_300_K_per_cm3": 2.6e+19, "conduction_bottom_at": "zone-boundary point k = (0, 0, 0.5)", "distance_to_the_next_conduction_band_eV": 0.47, "hole_mass_mₑ": 7.8, "hole_masses_by_direction_mₑ": {"along b": 5.2, "at 16° from [10−1]": 8.4, "at 26° from [101]": 14}, "hole_density_of_states_mass_mₑ": 9.9, "effective_density_of_valence_states_at_300_K_per_cm3": 7.8e+20, "valence_top_at": "near k = (0.95, 0.28, −0.05)", "distance_to_the_next_valence_band_eV": 1.04}, "ground_state": {"method": "r²SCAN+rVV10", "program": "dft", "energy_above_hull_meV_per_atom": 45, "magnetic_order": "none"}, "run_times": {"this_property": ["r²SCAN+rVV10 single point with band energies, 5 runs (12 atoms, 24 k-points): from 8 s (bands at 36 k-points) to 28 s (bands at 320 k-points) on 16 vCPUs (Intel Xeon), summing to 99 s.", "r²SCAN+rVV10 single point with band energies (12 atoms, 24 k-points, bands at 1 k-point): 17 s on 4 vCPUs (Intel Xeon).", "BoltzTraP2, band interpolation and Boltzmann transport (12 atoms, 2 bands, 446 irreducible k-points): 5 s on 4 vCPUs (Intel Xeon).", "Together these used 28 vCPU-minutes."]}}